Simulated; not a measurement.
{"formula": "Ag2H2P2O7", "space_group": "Fddd", "property": "orbital make-up of the electronic states", "method": {"name": "r²SCAN, with Löwdin's projections of the states", "program": "our DFT code", "known_error": "In our tests on 61 crystals, our DFT code and VASP agreed within 0.05 eV on a centre and 1 point on a share nine times in ten, but another choice of orbitals often changes a share by 10 to 60% of itself, and typically moves a centre by 0.1 eV, or by 0.3 for an early metal's d and 0.7 for a metal's p."}, "notes": ["Our DFT code projects the states on free atoms' orbitals, made orthogonal by Löwdin's method, and our own script averages over energy, so counts and shares are approximate.", "A shell's centre is the mean energy of the middle 80% of its filled states, over all its element's atoms, and its marks are the means around their 10% and 90% points. Its count includes its share of the bonds, so a formally empty shell has one too.", "Energies are from the valence-band top, and states are counted down to −12 eV. A shell may have gaps between its marks, so its centre is a mean and needn't be a level. Weight in a distant band can pull a mark far out, and the centre too.", "The shares of the highest filled and the lowest empty state are means over any states that are degenerate with them. Those within 0.3 eV can differ, since a flatter band nearby can outweigh that state.", "The remaining notes are on the crystal's structure and ground state.", "r²SCAN puts Cu's and Ag's filled d levels too high, so such a compound's gap is typically 0.8 to 1.5 eV too narrow, and can close."], "caution": "Some of these results are doubtful; see the notes after them.", "values": {"filled_shells": {"Ag 4d": {"electrons_per_atom": 10.0, "centre_eV": -1.03, "lower_mark_eV": -2.7, "upper_mark_eV": -0.2}, "H 1s": {"electrons_per_atom": 0.4, "centre_eV": -8.99, "lower_mark_eV": -11.1, "upper_mark_eV": -6.3}, "P 3p": {"electrons_per_atom": 1.1, "centre_eV": -6.63, "lower_mark_eV": -10.2, "upper_mark_eV": -3.3}, "O 2p": {"electrons_per_atom": 5.0, "centre_eV": -4.32, "lower_mark_eV": -8.4, "upper_mark_eV": -1.7}}, "shares_within_0.3_eV_of_the_valence_band_top_percent": {"Ag 4d": 70, "O 2p": 27, "P 3p": 1, "the rest": 2}, "shares_within_0.3_eV_of_the_conduction_band_bottom_percent": {"O 2p": 3, "P 3p": 2, "H 1s": 2, "Ag 4d": 1, "the rest": 92}, "shares_of_the_highest_filled_state_percent": {"Ag 4d": 69, "O 2p": 29, "the rest": 2}, "shares_of_the_lowest_empty_state_percent": {"H 1s": 2, "P 3p": 2, "O 2p": 1, "Ag 4d": 1, "the rest": 94}}, "structure": {"origin_choice": 2, "cell": {"a": 7.07, "b": 12.284, "c": 27.544}, "sites": [["Ag", "32h", 0.0225, 0.2668, 0.4236], ["H", "16f", 0.125, 0.4424, 0.125], ["H", "16g", 0.125, 0.125, 0.5102], ["P", "32h", 0.031, 0.0197, 0.3024], ["O", "16g", 0.125, 0.125, 0.2778], ["O", "32h", 0.0312, 0.0444, 0.7423], ["O", "32h", 0.075, 0.2862, 0.3341], ["O", "32h", 0.1081, 0.3088, 0.6682]], "relaxed_in": "r²SCAN", "starting_structure": "a measured one from the Crystallography Open Database"}, "ground_state": {"method": "r²SCAN", "program": "our DFT code", "energy_above_hull_meV_per_atom": 0, "magnetic_order": "none"}, "notes_on_the_results": {"notes": ["What a shell has below the lowest energy that is counted, as in the 2s bands of N, O and F, is left out, so its count can be short. That limit may run through a band here, so the marks and centres of H 1s and P 3p may depend on it.", "The rest of the states lies in shells that aren't named, such as most elements' outer s, or in no orbital, as between the atoms. At the conduction-band bottom it is so large that the named shells are a poor description. Most metals' empty p shells aren't projected on, so their neighbours' counts and shares take in part of that weight."]}, "run_times": {"this_property": ["Our DFT code, r²SCAN single point with density of states (52 atoms, 5×5×5 k-mesh, 10×10×10 k-mesh for the density of states): 3.0 min on 16 vCPUs (AMD EPYC)."]}}